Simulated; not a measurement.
{"formula": "V7W", "space_group": "R-3m", "property": "magnetic moments under pressure", "method": {"name": "r²SCAN, from cells of slightly less and more volume with the shape and atoms relaxed, at 0 K", "program": "dft", "known_error": "In our tests of r²SCAN on three strongly magnetic metals, the net moment's fall with pressure was within 12% of the measured one in two of them, but three times too small in YFe₂, and in 29 crystals whose d ln m/d ln V was 1 or more, another meta-GGA found no magnetic order in half, and typically differed by a factor of two in the rest."}, "notes": ["The values leave out spin–orbit coupling."], "caution": "Some of these results are doubtful; see the notes after them.", "values": {"log_moment_slope_with_log_volume": 11.2, "hydrostatic_bulk_modulus_GPa": 176}, "structure": {"cell": {"a": 8.506, "c": 10.488}, "sites": [["V", "6c", 0, 0, 0.1232], ["V", "18h", 0.166, 0.834, 0.2074], ["V", "18h", 0.1654, 0.8346, 0.9572], ["W", "6c", 0, 0, 0.3732]], "relaxed_in": "r²SCAN", "starting_structure": "a calculated one from the Alexandria database"}, "ground_state": {"method": "r²SCAN", "program": "dft", "energy_above_hull_meV_per_atom": 9, "magnetic_order": "antiferromagnetic", "kind_of_order_is_decided_in_this_method": false}, "notes_on_the_results": {"notes": ["With 2% less and more volume (steps of 0.02 in ln V), and the shape and atoms relaxed, in the same magnetic order, the pressure changes by +3.69 and −3.35 GPa, which is a bulk modulus of 176 GPa. Each 1% of volume changes a by 0.33% and c by 0.35%.", "The integral of the spin density's size, which is 0.52 μB per atom, changes by −23.44% when squeezed and by +21.21% when stretched, so d ln m/d ln V is 11.16.", "Its elastic constants didn't settle whether the structure is mechanically stable, and these results are for it with its symmetry kept.", "The remaining notes are on the crystal's structure and ground state.", "The magnetic order is undecided, since the lowest states are too close to rank with confidence. DFT often gives a metal weak moments that the real one lacks, so this one's may not be real."]}, "run_times": {"this_property": ["r²SCAN relaxation in a fixed cell, 6 runs (32 atoms, 6×6×6 k-mesh, spin-polarised): from 52 s (3 steps) to 3.3 min (4 steps) on 16 vCPUs, summing to 15 min."]}}